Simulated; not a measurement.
{"material": "an amorphous solid of 25.8% H, 43.4% N, 30.8% Si by atoms, at 2.3 g/cm³", "nominal_atomic_percent": {"H": 25.8, "N": 43.4, "Si": 30.8}, "how_its_cells_were_made": "Learned potentials (NEPs) cooled 6 melts of about 123 atoms (starting temperature 4000 K) at 8.8 K/ps, at the stated density. Of several coolings of each, the amorphous one of lowest energy was annealed by the learned potential PET-MAD. The amorphous ones were 3 from NEP89 and 3 from the NEP fitted to PBEsol. VASP, in r²SCAN+rVV10 without spin, then relaxed each glass's atoms at 0 K. Springs hindered gas molecules from forming while it was hot. The density is an input. So fast a quench leaves far more dangling bonds than a real film has, and the composition may really crystallise or unmix.", "remarks": ["The cells together hold free molecules, which a real film might lose: 1 H3N."], "cell": "Number 5 of 5. One cell's values scatter about the glass's.", "atoms_in_the_cell": {"H": 32, "N": 54, "Si": 38}, "structure": {"method": "A learned potential's quench, last relaxed in r²SCAN+rVV10 by our DFT code.", "cubic_cell_side_angstrom": 11.024, "positions_angstrom": {"H": [[3.23, 4.12, 1.98], [2.92, 0.43, 4.92], [1.44, 1.56, 1.81], [3.43, 0.21, 2.67], [6.06, 3.27, 9.62], [6.2, 2.29, 3.65], [7.34, 5.41, 3.11], [7.77, 6.9, 6.65], [8.57, 4.85, 4.89], [0.91, 4.43, 6.91], [0.38, 6.65, 4.55], [8.14, 8.18, 3.06], [4.29, 0.33, 6.87], [5.32, 8.68, 9.88], [1.23, 8.05, 6.37], [5.98, 10.71, 3.03], [3.79, 4.5, 10.56], [2.99, 2.47, 6.93], [3.52, 4.28, 5.91], [1.92, 4.37, 3.83], [2.89, 9.45, 5.5], [5.64, 2.19, 7.56], [9.43, 3.56, 8.1], [9.68, 2.17, 0.13], [5.81, 7.35, 0.26], [7.57, 5.17, 9.76], [3.44, 6.18, 1.05], [6.34, 10.1, 5.79], [9.92, 10.08, 0.7], [2.19, 3.94, 9.07], [5.98, 6.37, 4.98], [4.91, 8.24, 2.2]], "N": [[10.3, 6.15, 7.99], [3.65, 1.5, 9.13], [1.73, 8.7, 6.99], [3.55, 10.72, 0.14], [1.41, 8.92, 0.28], [8.52, 8.89, 3.68], [3.58, 9.01, 4.9], [10.2, 3.04, 0.04], [8.81, 1.72, 5.09], [9.35, 7.65, 10.55], [2.61, 6.73, 3.48], [0.37, 6.48, 5.55], [4.59, 8.39, 7.46], [8.36, 0.55, 2.51], [7.55, 8.72, 8.69], [2.98, 8.11, 9.63], [0.48, 1.52, 9.32], [8.88, 5.49, 0.99], [6.46, 4.31, 0.92], [10.93, 0.42, 6.89], [4.81, 4.71, 3.26], [9.17, 4.65, 5.7], [4.63, 2.34, 0.64], [1.25, 4.16, 9.38], [10.34, 9.04, 8.32], [2.24, 6.24, 7.75], [4.02, 8.72, 2.12], [6.02, 10.87, 8.72], [5.81, 10.81, 2.03], [1.2, 4.43, 3.09], [1.92, 0.33, 5.02], [1.9, 10.49, 8.82], [0.24, 2.67, 5.1], [8.81, 0.31, 8.75], [6.81, 7.2, 0.22], [2.95, 4.89, 5.34], [10.22, 9.79, 1.62], [7.64, 10.05, 11.02], [6.39, 9.11, 5.56], [7.15, 1.45, 11.01], [1.0, 1.45, 2.72], [1.53, 9.42, 3.03], [9.72, 3.2, 2.78], [0.53, 6.7, 10.02], [10.44, 10.71, 4.19], [2.17, 2.42, 0.18], [2.1, 2.04, 7.16], [5.06, 6.79, 5.01], [8.5, 7.22, 6.01], [9.72, 2.77, 7.54], [8.71, 10.02, 6.27], [2.44, 6.17, 0.84], [0.19, 7.13, 1.91], [6.94, 2.84, 3.25]], "Si": [[2.04, 1.16, 8.61], [2.5, 9.69, 10.24], [8.05, 8.73, 5.32], [1.03, 10.98, 3.61], [2.92, 8.44, 3.43], [0.85, 5.62, 8.67], [6.13, 2.87, 0.03], [0.73, 9.82, 7.74], [1.93, 7.37, 10.77], [7.4, 0.25, 9.77], [9.99, 4.2, 1.31], [10.15, 1.32, 8.31], [0.32, 2.93, 3.36], [10.24, 6.45, 0.6], [1.67, 5.54, 6.25], [5.8, 9.11, 8.57], [9.84, 6.14, 6.29], [8.47, 2.09, 3.36], [9.69, 3.04, 5.84], [9.63, 0.23, 5.57], [0.57, 8.82, 1.73], [3.54, 1.37, 10.82], [0.71, 2.85, 10.36], [4.9, 8.31, 5.73], [3.4, 3.61, 0.65], [7.8, 8.4, 10.48], [7.38, 5.54, 0.17], [9.33, 10.23, 2.97], [2.96, 7.84, 7.95], [1.12, 1.49, 5.94], [6.32, 4.39, 2.71], [3.94, 5.75, 4.17], [8.78, 9.75, 7.97], [7.24, 0.21, 1.23], [10.26, 7.5, 9.12], [1.49, 5.97, 2.31], [4.92, 0.99, 8.05], [4.19, 10.38, 1.73]]}}, "density": {"method": "It's an input.", "g_per_cm3": 2.3}, "pressure": {"method": "The static pressure at that density, in r²SCAN+rVV10 by our DFT code.", "known_error": "It was within 1.5 GPa of VASP's in 19 films. It depends on the quench, and isn't a prediction of a deposited film's stress.", "gpa": 0.6}, "thermal_conductivity": {"method": "Calculated by the harmonic theory of Allen and Feldman, in r²SCAN+rVV10 without spin, by our plane-wave PAW DFT code. That relaxed the cell's atoms again at its volume, to 0.003 eV/Å, and found its force constants by perturbation theory, at 500 eV and the k-point (¼, ¼, ¼). They were interpolated to 4×4×4 wavevectors, with the long-ranged forces of the Born charges. A mode's diffusivity sums its couplings to the others by the heat flux, and we gave that sum's delta function a Gaussian's standard deviation of 1.8 meV, which is four spacings of the lower half of the modes. The modes have Bose–Einstein statistics, and the structure is frozen at every temperature. Anharmonicity, the long free paths of sound waves, any electrons' heat and a film's interfaces are left out.", "known_error": "It failed its check, and can read far too low. For 17 films of silicon nitride, silicon and carbon at room temperature, it gave a median 0.7 of the measured value, and 0.4 to 1.0 for eight in ten. It told them apart no better than one constant does. Hydrogenated silicon came out at a third of the measured value, and a bulk diamond-like carbon at under a tenth. Three carbon films read 0.8 to 1.5 at room temperature, and 0.4 to 0.9 at 100 K.", "at_300_k_w_per_m_k": 0.976, "along_x_y_and_z_at_300_k_w_per_m_k": [0.999, 0.981, 0.948], "by_temperature_w_per_m_k": {"100 K": 0.398, "150 K": 0.608, "200 K": 0.766, "250 K": 0.885, "300 K": 0.976, "400 K": 1.1, "500 K": 1.18, "600 K": 1.23}}, "dielectric_response": {"method": "Perturbation theory in r²SCAN+rVV10 by our DFT code, on a shifted 2×2×2 mesh, with the ions' part from the harmonic modes at Γ. One soft mode can dominate that part in a cell.", "known_error": "These weren't checked against measurements, and defect levels in a quenched cell's gap can inflate them. In 16 cells the electronic constant was a median 7% above that of a method in VASP, and the static one 11%.", "electronic_dielectric_constant": 3.41, "static_dielectric_constant": 6.38, "mean_born_charges_e": {"H": 0.09, "N": -2.16, "Si": 3.0}}, "notes_on_the_results": {"remarks": ["One melt gave no relaxation. The relaxation stalled."]}, "run_times": ["r²SCAN+rVV10 relaxation, perturbation theory with a field and Allen–Feldman sums in our DFT code (124 atoms): 894 s on 16 vCPUs (AMD EPYC)."]}